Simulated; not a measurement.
{"formula": "InN", "space_group": "P6_3mc", "property": "sound speeds, the Debye temperature, and rough estimates of the thermal conductivity", "method": {"name": "Christoffel's equation for sound, starting from the crystal as relaxed in rVV10", "program": "VASP 6.6.1", "run_in": "rVV10", "by_quantity": ["Debye temperature, longitudinal speed of sound, transverse speed of sound: rVV10, from the elastic constants"], "in_general": "The elastic constants, from strained cells in the ground state's own method, give the speeds and the Debye temperature. Cahill's model gives the conductivity of a glass, and Slack's formula a rough one for the crystal, with no scattering calculated and the anharmonicity guessed from Poisson's ratio. In our test on 51 measured crystals, with r²SCAN's elastic constants, Slack's was typically off by a factor of 2.6, either way. The ground state's own program gives the stresses. Our own scripts fit the elastic constants to them, and apply the published formulas."}, "values": {"longitudinal_sound_speed_of_a_polycrystal_in_km/s": 5.35, "shear_sound_speed_of_a_polycrystal_in_km/s": 2.81, "Debye_mean_of_the_sound_speeds_in_km/s": 3.13, "highest_sound_speed_in_any_direction_in_km/s": 5.58, "lowest_sound_speed_in_any_direction_in_km/s": 2.62, "acoustic_impedance_of_a_polycrystal_in_MRayl": 35.0, "Debye_temperature_from_the_elastic_constants_in_K": 368, "least_lattice_thermal_conductivity_at_300_K_by_Cahill's_model_in_W/(m_K)": 0.85, "lattice_thermal_conductivity_at_300_K_by_Slack's_formula_in_W/(m_K)": null}, "structure": {"cell": {"a": 3.597, "c": 5.828}, "sites": [["In", "2b", "1/3", "2/3", 0], ["N", "2b", "1/3", "2/3", 0.3781]], "relaxed_in": "rVV10", "starting_structure": "a measured one from the Crystallography Open Database"}, "notes_on_the_results": {"notes": ["Sound, from the elastic constants by VASP's rVV10: in a polycrystal 5.35 km/s lengthwise and 2.81 in shear, from a bulk modulus of 118 GPa, a shear modulus of 51.6 GPa and a density of 6.55 g/cm³. Its acoustic impedance is 35.0 MRayl.", "The three waves' speeds in km/s are 5.44, 2.81 and 2.62 along a; 5.58, 2.62 and 2.62 along c. Over all directions they range from 2.62 to 5.58.", "Debye temperature: 368 K, from a mean speed of 3.13 km/s, which is over the single crystal's directions and weights the slowest waves most.", "Cahill's model gives 0.85 W/(m K) at 300 K for the conductivity that its lattice would have as a glass, which is roughly the least that it could have.", "In rVV10 it is a metal, whose electrons carry and scatter heat, so Slack's estimate is left out."]}, "run_times": {"this_calculation": ["The learned potential PET-OMat, finite-difference Hessian to precondition DFT's relaxation, 4 runs (4 atoms): 10 to 12 s each on 4 vCPUs (Intel Xeon), summing to 44 s.", "VASP, rVV10 relaxation in a fixed cell for the elastic constants, 4 runs (4 atoms, 5,733 k-points, 3 steps): 2.2 to 19 min each on 16 vCPUs (AMD EPYC), summing to 39 min.", "Together these used 10 vCPU-hours."]}}